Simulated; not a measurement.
{"formula": "InSb", "space_group": "F-43m", "property": "the optical frequencies, with the atoms that move in each", "method": {"name": "lattice dynamics at Γ, starting from the crystal as relaxed in BLYP", "program": "our DFT code", "run_in": "BLYP", "as_run": ["Our DFT code calculated the vibrations at Γ by perturbation theory in BLYP, for the relaxed crystal."], "in_general": "The harmonic frequencies at the zone centre of the primitive cell are calculated in the ground state's own method and magnetic order, for a metal or an insulator. They leave out the longitudinal shift, anharmonicity and the rest of the zone, so they can't show that a crystal is stable. Against 15 or more crystals' measurements, r²SCAN's and HSE06's highest frequency was typically 2 or 3% off, more if soft. Our DFT code gives the force constants, or VASP the forces on displaced atoms, from which our own scripts take them. The scripts impose the crystal's symmetry and the acoustic sum rule, and find the modes."}, "notes": ["Our DFT code calculated the vibrations at Γ by perturbation theory in BLYP, for the relaxed crystal."], "values": {"lowest_optical_vibration_at_Γ_in_cm⁻¹": 152, "highest_vibration_at_Γ_without_the_longitudinal_shift_in_cm⁻¹": 152}, "structure": {"cell": {"a": 6.785}, "sites": [["In", "4a", 0, 0, 0], ["Sb", "4c", 0.25, 0.25, 0.25]], "relaxed_in": "BLYP", "starting_structure": "a measured one from the Crystallography Open Database"}, "notes_on_the_results": {"notes": ["Optical vibrations at Γ in cm⁻¹: 152 (×3). Its kinetic energy is 51% In and 49% Sb.", "Each element's frequency in cm⁻¹, if one of its atoms moved in every primitive cell, all in step, with the other atoms held, as a root mean square over sites and directions: In 109 and Sb 106. The root mean square of all the frequencies at Γ, with the three acoustic ones as zero, is 107 cm⁻¹."]}, "run_times": {"this_calculation": ["Our DFT code, BLYP DFPT Γ-point phonons with their ground state (2 atoms, 14×14×14 k-mesh): 23 s on 4 vCPUs (Intel Xeon)."]}}